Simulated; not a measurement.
{"material": "amorphous HfO₂ on InP", "family": "amorphous oxides melted in DFT on cubic channels", "design": {"channel": "InP", "host": "Hf", "guest": null, "share": 0.1, "nitrogen": 0}, "what": "one periodic stack of amorphous HfO₂ and InP(001), with two interfaces", "formula": "Hf46In48O104P40", "method": "A stack is periodic, with two abrupt interfaces on InP(001), and has no native oxide, interlayer, hydrogen or fixed charge. Both of the channel's faces end in In. The insulator has just enough extra anions to take the electrons of the faces' cut bonds. The insulator was first melted and quenched between the faces by the learned potential PET-MAD. It was melted again by Langevin dynamics in r²SCAN (420 eV, Γ point, steps of 3 fs, every mass set to 25 u), for 3.6 ps at 4500 K, and cooled over 8.1 ps. The channel was held as the potential had left it, and its outer three planes were freed below 1100 K. Then r²SCAN relaxed it for up to about eight steps at one k-point, with the channel's inner planes held, and lined up the two sides by the potentials at their atoms. The insulator's edges are medians over 6 cells of the glass alone, which PET-MAD quenched and r²SCAN relaxed. They are from PBE0 with 1/ε∞ of exact exchange, in one snapshot of PET-MAD's zero-point and 300 K vibrations. The channel's edges are HSE06's at r²SCAN's lattice, with the valence edge raised as spin–orbit coupling raises r²SCAN's. The code is our DFT code, but for the channel's lattice and spin–orbit shift and the glass's ε∞, which are VASP's.", "check_against_measurements": {"summary": "This method failed its check, on eight pairs whose measured values were already known, all by internal photoemission in one group. The insulator's conduction edge over the channel's valence edge was 0.46 eV off about its mean miss (root mean square), where 0.35 was asked. The same stacks gave about 0.6 without the DFT melt, and one value for every pair would give 0.22. The edge lay 0.4 eV too low on silicon, on average, with ZrO₂'s 0.9 eV too low, and 0.4 eV too high on Ge and GaAs. Barriers for holes weren't scored. The channel's gap, which the barrier for electrons subtracts, is unchecked, as are the density, the permittivity and the bonds.", "properties": {}}, "caveats": ["The channel's faces keep much of the shape that the potential gave them. In trials, about three quarters of silicon's bonds to the insulator outlasted the DFT melt, and a third of Ge's and GaAs's. A silica-rich glass may melt only in part, as half or more of a silica layer's bonds outlasted it too.", "A stack has a gap if r²SCAN gives it over 0.3 eV at its one k-point. The others are averaged in, and the mean is unsound if they are the majority.", "By our own rule, a cell is partly crystallised if its cations' strongest Bragg peak is over half a perfect crystal's. Glassy ones have 0.15 to 0.4 of it, and some lie between.", "The hybrid's gaps of these glasses can miss those of real films by about 2 eV either way. Silica's is 9.9 eV against a measured 8.9 (Afanas'ev and Stesmans, 2000)."], "this_stack": {"electron_barrier_ev": 2.635, "hole_barrier_ev": 2.269, "r2scan_gap_at_one_k_point_ev": 1.765}, "mean_of_all_stacks": {"electron_barrier_ev": 2.602, "hole_barrier_ev": 2.302, "percent_with_a_gap": 100.0}, "partly_crystallised": false, "strongest_bragg_peak_of_the_cations": 0.269, "mean_atom_of_the_channel_faces": {"bonds_to_insulator_anions": 2.438, "bonds_to_insulator_cations": 0.125, "bonds_along_the_face": 0.0, "share_with_under_four_bonds": 0.0}, "largest_force_left_ev_angstrom": 0.241, "without_the_dft_melt": {"electron_barrier_ev": 2.585, "hole_barrier_ev": 2.319}, "share_of_face_bonds_that_outlasted_the_dft_melt": 0.21, "share_of_insulator_bonds_that_outlasted_it": 0.12, "oxygen_oxygen_bonds": 0, "structure_from_learned_potential": {"lattice_angstrom": [[11.81, 0.0, 0.0], [0.0, 11.81, 0.0], [0.0, 0.0, 31.687]], "sites_fractional": [["In", 0.009, 0.0457, 0.4742], ["In", 0.2921, 0.254, 0.4641], ["In", 0.9952, 0.4775, 0.4702], ["In", 0.2429, 0.7326, 0.4692], ["In", 0.53, 0.0035, 0.4651], ["In", 0.7388, 0.2564, 0.4669], ["In", 0.5327, 0.4897, 0.4684], ["In", 0.749, 0.7257, 0.4614], ["P", 0.1374, 0.368, 0.4243], ["P", 0.3899, 0.1129, 0.4175], ["P", 0.1234, 0.8843, 0.4287], ["P", 0.3876, 0.6214, 0.4265], ["P", 0.6321, 0.3746, 0.4129], ["P", 0.8716, 0.1312, 0.4221], ["P", 0.6294, 0.864, 0.4177], ["P", 0.8857, 0.6114, 0.4184], ["In", 0.0035, 0.2522, 0.3744], ["In", 0.2472, 0.9967, 0.3749], ["In", 0.0042, 0.755, 0.3763], ["In", 0.2527, 0.5018, 0.3756], ["In", 0.5001, 0.2492, 0.371], ["In", 0.7527, 0.9985, 0.3736], ["In", 0.4963, 0.7482, 0.373], ["In", 0.7554, 0.5038, 0.3704], ["P", 0.125, 0.125, 0.3261], ["P", 0.375, 0.375, 0.3261], ["P", 0.125, 0.625, 0.3261], ["P", 0.375, 0.875, 0.3261], ["P", 0.625, 0.125, 0.3261], ["P", 0.875, 0.375, 0.3261], ["P", 0.625, 0.625, 0.3261], ["P", 0.875, 0.875, 0.3261], ["In", 0.0, 0.0, 0.2795], ["In", 0.25, 0.25, 0.2795], ["In", 0.0, 0.5, 0.2795], ["In", 0.25, 0.75, 0.2795], ["In", 0.5, 0.0, 0.2795], ["In", 0.75, 0.25, 0.2795], ["In", 0.5, 0.5, 0.2795], ["In", 0.75, 0.75, 0.2795], ["P", 0.125, 0.375, 0.2329], ["P", 0.375, 0.125, 0.2329], ["P", 0.125, 0.875, 0.2329], ["P", 0.375, 0.625, 0.2329], ["P", 0.625, 0.375, 0.2329], ["P", 0.875, 0.125, 0.2329], ["P", 0.625, 0.875, 0.2329], ["P", 0.875, 0.625, 0.2329], ["In", 0.0, 0.25, 0.1863], ["In", 0.25, 0.0, 0.1863], ["In", 0.0, 0.75, 0.1863], ["In", 0.25, 0.5, 0.1863], ["In", 0.5, 0.25, 0.1863], ["In", 0.75, 0.0, 0.1863], ["In", 0.5, 0.75, 0.1863], ["In", 0.75, 0.5, 0.1863], ["P", 0.125, 0.125, 0.1398], ["P", 0.375, 0.375, 0.1398], ["P", 0.125, 0.625, 0.1398], ["P", 0.375, 0.875, 0.1398], ["P", 0.625, 0.125, 0.1398], ["P", 0.875, 0.375, 0.1398], ["P", 0.625, 0.625, 0.1398], ["P", 0.875, 0.875, 0.1398], ["In", 0.0007, 0.9983, 0.093], ["In", 0.2563, 0.2467, 0.0926], ["In", 0.9987, 0.4994, 0.0917], ["In", 0.2547, 0.7441, 0.0931], ["In", 0.5131, 0.9895, 0.0942], ["In", 0.7535, 0.2513, 0.0907], ["In", 0.5023, 0.4976, 0.0921], ["In", 0.755, 0.7444, 0.0923], ["P", 0.1289, 0.3723, 0.0454], ["P", 0.3966, 0.1242, 0.0512], ["P", 0.1231, 0.8664, 0.0484], ["P", 0.3788, 0.6221, 0.0436], ["P", 0.6358, 0.3877, 0.0439], ["P", 0.887, 0.1259, 0.0424], ["P", 0.6267, 0.8618, 0.0442], ["P", 0.8754, 0.6231, 0.0432], ["In", 0.0377, 0.2276, 0.9947], ["In", 0.2679, 0.9891, 0.0135], ["In", 0.018, 0.7301, 0.9964], ["In", 0.2416, 0.5033, 0.9972], ["In", 0.526, 0.2443, 0.0007], ["In", 0.756, 0.9951, 0.0013], ["In", 0.4833, 0.7608, 0.9924], ["In", 0.7292, 0.5366, 0.9868], ["O", 0.8283, 0.9486, 0.6962], ["O", 0.9135, 0.6432, 0.9435], ["O", 0.0697, 0.2244, 0.7638], ["O", 0.2173, 0.2082, 0.7046], ["Hf", 0.5674, 0.2863, 0.7151], ["Hf", 0.3586, 0.9097, 0.9111], ["Hf", 0.4507, 0.172, 0.6345], ["O", 0.4256, 0.0645, 0.9387], ["O", 0.4552, 0.3233, 0.6675], ["O", 0.622, 0.1023, 0.9823], ["O", 0.0227, 0.1078, 0.943], ["Hf", 0.0171, 0.077, 0.8016], ["O", 0.6045, 0.4082, 0.9469], ["Hf", 0.5951, 0.0393, 0.9224], ["O", 0.1829, 0.0563, 0.7911], ["O", 0.1394, 0.3439, 0.5511], ["O", 0.627, 0.1921, 0.9032], ["O", 0.9606, 0.6367, 0.8032], ["O", 0.897, 0.9609, 0.6087], ["O", 0.7291, 0.7018, 0.8736], ["O", 0.2902, 0.1918, 0.6117], ["O", 0.171, 0.8185, 0.8958], ["Hf", 0.234, 0.404, 0.8617], ["O", 0.5756, 0.938, 0.6494], ["O", 0.3513, 0.1836, 0.5242], ["O", 0.36, 0.0432, 0.6645], ["O", 0.9609, 0.8666, 0.9583], ["Hf", 0.8569, 0.8999, 0.5482], ["O", 0.7426, 0.9369, 0.9359], ["O", 0.6823, 0.5822, 0.5006], ["O", 0.1413, 0.1405, 0.4972], ["O", 0.4341, 0.3575, 0.4921], ["O", 0.2435, 0.7226, 0.5374], ["O", 0.9154, 0.2217, 0.8192], ["O", 0.4352, 0.5386, 0.5906], ["Hf", 0.0518, 0.4325, 0.5933], ["O", 0.51, 0.3025, 0.5915], ["O", 0.6524, 0.3517, 0.5217], ["O", 0.9584, 0.5244, 0.539], ["Hf", 0.746, 0.267, 0.7956], ["O", 0.2032, 0.253, 0.8923], ["Hf", 0.4965, 0.296, 0.8158], ["Hf", 0.5619, 0.7081, 0.8995], ["Hf", 0.3637, 0.7048, 0.8185], ["O", 0.0348, 0.3493, 0.9426], ["O", 0.2087, 0.1535, 0.988], ["Hf", 0.5255, 0.9202, 0.5759], ["O", 0.9112, 0.0512, 0.7551], ["Hf", 0.9255, 0.1269, 0.5982], ["Hf", 0.5128, 0.2422, 0.5329], ["O", 0.0932, 0.1202, 0.5951], ["Hf", 0.057, 0.9509, 0.9129], ["O", 0.1041, 0.8761, 0.7245], ["O", 0.6037, 0.162, 0.8116], ["O", 0.8563, 0.3762, 0.4926], ["Hf", 0.9565, 0.4919, 0.916], ["Hf", 0.4588, 0.4549, 0.9209], ["Hf", 0.8996, 0.6646, 0.6589], ["O", 0.4976, 0.9791, 0.87], ["Hf", 0.4256, 0.6744, 0.7031], ["Hf", 0.7464, 0.9264, 0.6406], ["O", 0.0256, 0.4443, 0.7433], ["O", 0.7799, 0.7632, 0.6406], ["O", 0.7872, 0.1193, 0.6418], ["O", 0.3657, 0.8821, 0.8109], ["O", 0.9741, 0.784, 0.5554], ["Hf", 0.2363, 0.905, 0.7673], ["O", 0.8452, 0.4167, 0.7911], ["O", 0.681, 0.6888, 0.9529], ["Hf", 0.2958, 0.1756, 0.9362], ["Hf", 0.8258, 0.7811, 0.9216], ["O", 0.6977, 0.9024, 0.5752], ["O", 0.7336, 0.2044, 0.7373], ["O", 0.8234, 0.8605, 0.4901], ["O", 0.2769, 0.4843, 0.9278], ["O", 0.8275, 0.4824, 0.8757], ["Hf", 0.2714, 0.1978, 0.7662], ["O", 0.8263, 0.4259, 0.9522], ["O", 0.3302, 0.8435, 0.7152], ["O", 0.1762, 0.9372, 0.6372], ["O", 0.3782, 0.7458, 0.8856], ["O", 0.4206, 0.2876, 0.7572], ["O", 0.1573, 0.5707, 0.5883], ["O", 0.3977, 0.6358, 0.7629], ["O", 0.1548, 0.6401, 0.9683], ["Hf", 0.8772, 0.5615, 0.7539], ["Hf", 0.0159, 0.3581, 0.7985], ["O", 0.703, 0.4643, 0.598], ["Hf", 0.2004, 0.194, 0.5532], ["O", 0.612, 0.1435, 0.4937], ["O", 0.2822, 0.5731, 0.8512], ["Hf", 0.8162, 0.4022, 0.6465], ["O", 0.3803, 0.1674, 0.8221], ["O", 0.8537, 0.2369, 0.9023], ["O", 0.4032, 0.3064, 0.9559], ["Hf", 0.7225, 0.3338, 0.9072], ["O", 0.6634, 0.3646, 0.8463], ["O", 0.2983, 0.685, 0.6563], ["O", 0.0763, 0.6123, 0.8831], ["O", 0.0205, 0.1388, 0.6729], ["O", 0.4642, 0.6166, 0.9442], ["Hf", 0.7077, 0.5479, 0.8397], ["O", 0.5427, 0.7345, 0.8263], ["O", 0.9458, 0.8324, 0.8785], ["O", 0.5662, 0.9456, 0.7646], ["O", 0.224, 0.0186, 0.9152], ["O", 0.0248, 0.0633, 0.8651], ["Hf", 0.4782, 0.964, 0.7038], ["O", 0.8948, 0.3014, 0.6912], ["Hf", 0.5383, 0.4449, 0.6282], ["O", 0.4903, 0.9126, 0.5168], ["O", 0.4274, 0.7942, 0.5945], ["O", 0.5256, 0.8534, 0.934], ["Hf", 0.9175, 0.8736, 0.7453], ["O", 0.0169, 0.8965, 0.8004], ["Hf", 0.046, 0.7449, 0.8363], ["O", 0.1977, 0.7568, 0.8025], ["O", 0.5058, 0.0896, 0.5816], ["O", 0.9145, 0.7119, 0.7219], ["Hf", 0.1779, 0.8082, 0.6724], ["O", 0.8295, 0.5278, 0.6932], ["O", 0.9212, 0.527, 0.6212], ["Hf", 0.192, 0.0981, 0.6513], ["O", 0.5068, 0.5536, 0.676], ["O", 0.908, 0.307, 0.5997], ["Hf", 0.0764, 0.6608, 0.5431], ["O", 0.3321, 0.86, 0.972], ["O", 0.1077, 0.38, 0.6488], ["Hf", 0.0644, 0.3056, 0.7005], ["O", 0.5424, 0.1289, 0.6934], ["O", 0.3657, 0.0426, 0.7526], ["O", 0.2091, 0.343, 0.8044], ["Hf", 0.474, 0.0255, 0.8094], ["O", 0.9148, 0.0615, 0.5364], ["O", 0.614, 0.3639, 0.7715], ["O", 0.5535, 0.7799, 0.7153], ["Hf", 0.7667, 0.4682, 0.5364], ["Hf", 0.0139, 0.2227, 0.8953], ["O", 0.7208, 0.6146, 0.7804], ["O", 0.7817, 0.8414, 0.7787], ["Hf", 0.2252, 0.6549, 0.9087], ["O", 0.0513, 0.7239, 0.65], ["O", 0.4073, 0.373, 0.8653], ["O", 0.6641, 0.3651, 0.6709], ["O", 0.1011, 0.6256, 0.4824], ["Hf", 0.328, 0.6616, 0.5918], ["Hf", 0.8541, 0.1287, 0.6998], ["O", 0.5625, 0.5442, 0.8752], ["O", 0.0478, 0.3905, 0.8617], ["Hf", 0.6314, 0.7802, 0.7732]]}, "structure_after_r2scan_melt": {"lattice_angstrom": [[11.81, 0.0, 0.0], [0.0, 11.81, 0.0], [0.0, 0.0, 31.687]], "sites_fractional": [["In", 0.0178, 0.049, 0.4827], ["In", 0.2713, 0.2689, 0.4606], ["In", 0.9789, 0.4806, 0.4752], ["In", 0.2341, 0.7349, 0.4652], ["In", 0.5177, 0.0045, 0.4659], ["In", 0.7427, 0.2337, 0.4666], ["In", 0.5132, 0.4963, 0.4766], ["In", 0.7407, 0.7201, 0.4642], ["P", 0.1197, 0.3807, 0.4205], ["P", 0.3875, 0.127, 0.4198], ["P", 0.1195, 0.888, 0.4268], ["P", 0.3844, 0.6202, 0.4262], ["P", 0.6194, 0.371, 0.4211], ["P", 0.8855, 0.1255, 0.423], ["P", 0.6325, 0.8711, 0.4203], ["P", 0.8779, 0.6154, 0.4188], ["In", 0.0026, 0.2533, 0.3735], ["In", 0.2491, 0.0043, 0.3762], ["In", 0.003, 0.756, 0.3757], ["In", 0.2491, 0.5029, 0.375], ["In", 0.5023, 0.2537, 0.3713], ["In", 0.7547, 0.0014, 0.3749], ["In", 0.497, 0.7526, 0.3747], ["In", 0.7462, 0.4974, 0.3741], ["P", 0.125, 0.125, 0.3261], ["P", 0.375, 0.375, 0.3261], ["P", 0.125, 0.625, 0.3261], ["P", 0.375, 0.875, 0.3261], ["P", 0.625, 0.125, 0.3261], ["P", 0.875, 0.375, 0.3261], ["P", 0.625, 0.625, 0.3261], ["P", 0.875, 0.875, 0.3261], ["In", 0.0, 0.0, 0.2795], ["In", 0.25, 0.25, 0.2795], ["In", 0.0, 0.5, 0.2795], ["In", 0.25, 0.75, 0.2795], ["In", 0.5, 0.0, 0.2795], ["In", 0.75, 0.25, 0.2795], ["In", 0.5, 0.5, 0.2795], ["In", 0.75, 0.75, 0.2795], ["P", 0.125, 0.375, 0.2329], ["P", 0.375, 0.125, 0.2329], ["P", 0.125, 0.875, 0.2329], ["P", 0.375, 0.625, 0.2329], ["P", 0.625, 0.375, 0.2329], ["P", 0.875, 0.125, 0.2329], ["P", 0.625, 0.875, 0.2329], ["P", 0.875, 0.625, 0.2329], ["In", 0.0, 0.25, 0.1863], ["In", 0.25, 0.0, 0.1863], ["In", 0.0, 0.75, 0.1863], ["In", 0.25, 0.5, 0.1863], ["In", 0.5, 0.25, 0.1863], ["In", 0.75, 0.0, 0.1863], ["In", 0.5, 0.75, 0.1863], ["In", 0.75, 0.5, 0.1863], ["P", 0.125, 0.125, 0.1398], ["P", 0.375, 0.375, 0.1398], ["P", 0.125, 0.625, 0.1398], ["P", 0.375, 0.875, 0.1398], ["P", 0.625, 0.125, 0.1398], ["P", 0.875, 0.375, 0.1398], ["P", 0.625, 0.625, 0.1398], ["P", 0.875, 0.875, 0.1398], ["In", 0.0076, 0.9911, 0.0938], ["In", 0.2643, 0.242, 0.0938], ["In", 0.9981, 0.5023, 0.0923], ["In", 0.2561, 0.7429, 0.0902], ["In", 0.5073, 0.9941, 0.0922], ["In", 0.7455, 0.2588, 0.0926], ["In", 0.4937, 0.5064, 0.0902], ["In", 0.755, 0.7497, 0.0918], ["P", 0.1337, 0.3697, 0.0534], ["P", 0.3923, 0.124, 0.0444], ["P", 0.1319, 0.8776, 0.0411], ["P", 0.3625, 0.6112, 0.0375], ["P", 0.6352, 0.3861, 0.0421], ["P", 0.8789, 0.1269, 0.0509], ["P", 0.6245, 0.862, 0.042], ["P", 0.8861, 0.6334, 0.042], ["In", 0.0097, 0.2477, 0.0057], ["In", 0.2453, 0.0244, 0.9992], ["In", 0.0332, 0.7275, 0.9917], ["In", 0.1973, 0.464, 0.9857], ["In", 0.5294, 0.2397, 0.9955], ["In", 0.7524, 0.0042, 0.0076], ["In", 0.5034, 0.7264, 0.9936], ["In", 0.744, 0.5287, 0.9931], ["O", 0.8217, 0.3325, 0.574], ["O", 0.3177, 0.9589, 0.9463], ["O", 0.6869, 0.1751, 0.6942], ["O", 0.7664, 0.0837, 0.7711], ["Hf", 0.2981, 0.2337, 0.7056], ["Hf", 0.1385, 0.2122, 0.9147], ["Hf", 0.5542, 0.173, 0.7392], ["O", 0.3657, 0.3162, 0.8428], ["O", 0.2498, 0.5293, 0.7613], ["O", 0.4874, 0.7838, 0.9303], ["O", 0.9343, 0.2255, 0.9399], ["Hf", 0.1344, 0.0801, 0.8283], ["O", 0.4337, 0.0138, 0.8631], ["Hf", 0.3772, 0.8876, 0.8982], ["O", 0.6675, 0.1371, 0.974], ["O", 0.4519, 0.6708, 0.5579], ["O", 0.4957, 0.9931, 0.7277], ["O", 0.8415, 0.7178, 0.6436], ["O", 0.7617, 0.8087, 0.5224], ["O", 0.7058, 0.6726, 0.8751], ["O", 0.7451, 0.0891, 0.6013], ["O", 0.2453, 0.3557, 0.9322], ["Hf", 0.8821, 0.3874, 0.8013], ["O", 0.6642, 0.0839, 0.4979], ["O", 0.8871, 0.2679, 0.656], ["O", 0.4146, 0.941, 0.5117], ["O", 0.7678, 0.3453, 0.9234], ["Hf", 0.1021, 0.6185, 0.5459], ["O", 0.0048, 0.1063, 0.7195], ["O", 0.3822, 0.3741, 0.4972], ["O", 0.3646, 0.159, 0.5306], ["O", 0.1467, 0.1736, 0.493], ["O", 0.5135, 0.5756, 0.6402], ["O", 0.6332, 0.504, 0.6952], ["O", 0.3359, 0.3948, 0.6825], ["Hf", 0.1979, 0.1437, 0.5519], ["O", 0.5933, 0.9257, 0.559], ["O", 0.8783, 0.6137, 0.7221], ["O", 0.8785, 0.5855, 0.5279], ["Hf", 0.7055, 0.0978, 0.8294], ["O", 0.1683, 0.8911, 0.716], ["Hf", 0.3304, 0.9343, 0.7415], ["Hf", 0.7268, 0.7883, 0.8274], ["Hf", 0.3553, 0.6411, 0.8016], ["O", 0.5586, 0.461, 0.8811], ["O", 0.4774, 0.3009, 0.9393], ["Hf", 0.7551, 0.454, 0.5425], ["O", 0.2728, 0.0657, 0.7013], ["Hf", 0.8707, 0.7094, 0.5754], ["Hf", 0.4401, 0.3114, 0.5532], ["O", 0.0581, 0.2271, 0.5818], ["Hf", 0.929, 0.9443, 0.9028], ["O", 0.5914, 0.7733, 0.6202], ["O", 0.309, 0.6159, 0.6707], ["O", 0.8192, 0.3862, 0.4897], ["Hf", 0.9382, 0.3949, 0.9172], ["Hf", 0.3942, 0.389, 0.9004], ["Hf", 0.8334, 0.9463, 0.6451], ["O", 0.8189, 0.0557, 0.8771], ["Hf", 0.209, 0.5064, 0.7015], ["Hf", 0.7502, 0.9854, 0.5436], ["O", 0.1666, 0.3417, 0.7319], ["O", 0.1224, 0.8914, 0.6365], ["O", 0.711, 0.6174, 0.5825], ["O", 0.3732, 0.8363, 0.6871], ["O", 0.1018, 0.6145, 0.4826], ["Hf", 0.2166, 0.7696, 0.6707], ["O", 0.2493, 0.1435, 0.8735], ["O", 0.9546, 0.7868, 0.9358], ["Hf", 0.3874, 0.1479, 0.8275], ["Hf", 0.5419, 0.6326, 0.8989], ["O", 0.6764, 0.9757, 0.667], ["O", 0.8839, 0.346, 0.7359], ["O", 0.4272, 0.4193, 0.6016], ["O", 0.2779, 0.03, 0.7975], ["O", 0.0395, 0.4473, 0.7984], ["Hf", 0.5362, 0.8792, 0.6714], ["O", 0.6548, 0.2063, 0.8792], ["O", 0.0702, 0.4298, 0.6614], ["O", 0.8846, 0.0929, 0.5354], ["O", 0.2519, 0.7767, 0.881], ["O", 0.2526, 0.5392, 0.8421], ["O", 0.466, 0.2191, 0.6815], ["O", 0.6283, 0.3204, 0.6394], ["O", 0.163, 0.627, 0.9614], ["Hf", 0.9481, 0.5781, 0.6631], ["Hf", 0.746, 0.3423, 0.6884], ["O", 0.1495, 0.2006, 0.6655], ["Hf", 0.3662, 0.6117, 0.6058], ["O", 0.5901, 0.401, 0.5332], ["O", 0.0557, 0.3235, 0.8805], ["Hf", 0.1133, 0.0258, 0.6772], ["O", 0.9578, 0.0571, 0.6375], ["O", 0.6097, 0.611, 0.9615], ["O", 0.8449, 0.001, 0.9528], ["Hf", 0.6985, 0.3735, 0.8668], ["O", 0.0444, 0.6006, 0.8855], ["O", 0.0253, 0.7728, 0.5604], ["O", 0.6178, 0.3411, 0.7389], ["O", 0.8136, 0.2579, 0.8294], ["O", 0.3732, 0.5566, 0.9156], ["Hf", 0.6247, 0.5199, 0.7601], ["O", 0.8719, 0.8155, 0.8626], ["O", 0.8333, 0.8471, 0.7792], ["O", 0.6515, 0.7513, 0.6964], ["O", 0.0059, 0.0032, 0.8021], ["O", 0.1437, 0.1535, 0.9753], ["Hf", 0.4965, 0.4111, 0.6593], ["O", 0.4885, 0.0057, 0.63], ["Hf", 0.4417, 0.0248, 0.565], ["O", 0.8302, 0.8795, 0.5883], ["O", 0.1022, 0.9947, 0.538], ["O", 0.8582, 0.5508, 0.943], ["Hf", 0.7983, 0.7521, 0.7294], ["O", 0.5554, 0.1524, 0.8041], ["Hf", 0.8914, 0.6585, 0.8971], ["O", 0.4641, 0.6925, 0.849], ["O", 0.2777, 0.0107, 0.5842], ["O", 0.3864, 0.2101, 0.7595], ["Hf", 0.1726, 0.8671, 0.5728], ["O", 0.8069, 0.4897, 0.654], ["O", 0.99, 0.5941, 0.6014], ["Hf", 0.126, 0.3871, 0.5919], ["O", 0.8599, 0.466, 0.8627], ["O", 0.2607, 0.302, 0.5749], ["Hf", 0.8942, 0.1882, 0.5926], ["O", 0.6556, 0.9331, 0.8343], ["O", 0.2218, 0.5362, 0.5855], ["Hf", 0.1904, 0.3966, 0.8018], ["O", 0.101, 0.6439, 0.6886], ["O", 0.1394, 0.2304, 0.8047], ["O", 0.8876, 0.8942, 0.703], ["Hf", 0.9001, 0.9979, 0.7558], ["O", 0.6222, 0.6313, 0.5008], ["O", 0.6954, 0.6783, 0.7765], ["O", 0.0646, 0.4418, 0.5388], ["Hf", 0.6028, 0.1351, 0.6383], ["Hf", 0.7748, 0.1635, 0.9255], ["O", 0.333, 0.7866, 0.7744], ["O", 0.0312, 0.4051, 0.9686], ["Hf", 0.2115, 0.6263, 0.8975], ["O", 0.5279, 0.1776, 0.5813], ["O", 0.0576, 0.0508, 0.89], ["O", 0.7205, 0.4526, 0.8047], ["O", 0.225, 0.745, 0.5316], ["Hf", 0.5984, 0.7468, 0.5554], ["Hf", 0.0173, 0.2747, 0.6979], ["O", 0.4732, 0.5507, 0.7742], ["O", 0.2784, 0.7612, 0.6106], ["Hf", 0.674, 0.6279, 0.6481]]}, "structure_after_r2scan": {"lattice_angstrom": [[11.81, 0.0, 0.0], [0.0, 11.81, 0.0], [0.0, 0.0, 31.687]], "sites_fractional": [["In", 0.0315, 0.0355, 0.4689], ["In", 0.2681, 0.2647, 0.46], ["In", 0.971, 0.4754, 0.4688], ["In", 0.221, 0.7287, 0.4662], ["In", 0.5021, 0.9998, 0.4626], ["In", 0.7479, 0.2313, 0.4764], ["In", 0.5055, 0.4942, 0.4727], ["In", 0.7457, 0.7164, 0.4715], ["P", 0.1189, 0.3783, 0.4197], ["P", 0.3792, 0.125, 0.4164], ["P", 0.1228, 0.8803, 0.4219], ["P", 0.3748, 0.6231, 0.4251], ["P", 0.6234, 0.3632, 0.4235], ["P", 0.8762, 0.124, 0.4234], ["P", 0.6286, 0.8627, 0.4224], ["P", 0.8695, 0.617, 0.4182], ["In", 0.9992, 0.2491, 0.3737], ["In", 0.2493, 0.9986, 0.3727], ["In", 0.9965, 0.7491, 0.3746], ["In", 0.2489, 0.5027, 0.3747], ["In", 0.5029, 0.2531, 0.3722], ["In", 0.7485, 0.9959, 0.3754], ["In", 0.4975, 0.7476, 0.3747], ["In", 0.7413, 0.4917, 0.3742], ["P", 0.125, 0.125, 0.3261], ["P", 0.375, 0.375, 0.3261], ["P", 0.125, 0.625, 0.3261], ["P", 0.375, 0.875, 0.3261], ["P", 0.625, 0.125, 0.3261], ["P", 0.875, 0.375, 0.3261], ["P", 0.625, 0.625, 0.3261], ["P", 0.875, 0.875, 0.3261], ["In", 0.0, 0.0, 0.2795], ["In", 0.25, 0.25, 0.2795], ["In", 0.0, 0.5, 0.2795], ["In", 0.25, 0.75, 0.2795], ["In", 0.5, 0.0, 0.2795], ["In", 0.75, 0.25, 0.2795], ["In", 0.5, 0.5, 0.2795], ["In", 0.75, 0.75, 0.2795], ["P", 0.125, 0.375, 0.2329], ["P", 0.375, 0.125, 0.2329], ["P", 0.125, 0.875, 0.2329], ["P", 0.375, 0.625, 0.2329], ["P", 0.625, 0.375, 0.2329], ["P", 0.875, 0.125, 0.2329], ["P", 0.625, 0.875, 0.2329], ["P", 0.875, 0.625, 0.2329], ["In", 0.0, 0.25, 0.1863], ["In", 0.25, 0.0, 0.1863], ["In", 0.0, 0.75, 0.1863], ["In", 0.25, 0.5, 0.1863], ["In", 0.5, 0.25, 0.1863], ["In", 0.75, 0.0, 0.1863], ["In", 0.5, 0.75, 0.1863], ["In", 0.75, 0.5, 0.1863], ["P", 0.125, 0.125, 0.1398], ["P", 0.375, 0.375, 0.1398], ["P", 0.125, 0.625, 0.1398], ["P", 0.375, 0.875, 0.1398], ["P", 0.625, 0.125, 0.1398], ["P", 0.875, 0.375, 0.1398], ["P", 0.625, 0.625, 0.1398], ["P", 0.875, 0.875, 0.1398], ["In", 0.0051, 0.9938, 0.093], ["In", 0.2636, 0.2396, 0.0941], ["In", 0.9983, 0.5016, 0.0929], ["In", 0.252, 0.7469, 0.0895], ["In", 0.502, 0.9947, 0.0929], ["In", 0.7489, 0.2552, 0.0935], ["In", 0.4937, 0.5053, 0.0901], ["In", 0.7553, 0.7467, 0.0924], ["P", 0.129, 0.3641, 0.0539], ["P", 0.384, 0.1178, 0.0428], ["P", 0.1231, 0.8745, 0.0403], ["P", 0.3554, 0.6092, 0.0395], ["P", 0.6344, 0.3857, 0.0439], ["P", 0.876, 0.1239, 0.0501], ["P", 0.6189, 0.8623, 0.0438], ["P", 0.8815, 0.6298, 0.0418], ["In", 0.0053, 0.2443, 0.0046], ["In", 0.2411, 0.0121, 0.9952], ["In", 0.0199, 0.733, 0.9893], ["In", 0.1798, 0.4722, 0.9894], ["In", 0.526, 0.2394, 0.0017], ["In", 0.7423, 0.0034, 0.0076], ["In", 0.4922, 0.7304, 0.9977], ["In", 0.7311, 0.5325, 0.9945], ["O", 0.7931, 0.3708, 0.577], ["O", 0.2756, 0.9269, 0.941], ["O", 0.6469, 0.19, 0.6948], ["O", 0.7548, 0.093, 0.7731], ["Hf", 0.266, 0.2472, 0.7059], ["Hf", 0.0964, 0.1776, 0.9127], ["Hf", 0.5161, 0.1895, 0.7397], ["O", 0.3913, 0.2903, 0.8589], ["O", 0.2087, 0.5522, 0.7578], ["O", 0.4745, 0.7869, 0.9343], ["O", 0.9313, 0.2057, 0.9407], ["Hf", 0.1153, 0.0975, 0.8205], ["O", 0.4099, 0.0013, 0.8669], ["Hf", 0.3607, 0.8602, 0.8951], ["O", 0.6591, 0.1394, 0.9749], ["O", 0.4229, 0.6827, 0.552], ["O", 0.4596, 0.0078, 0.7251], ["O", 0.8035, 0.7278, 0.6465], ["O", 0.7268, 0.8261, 0.5261], ["O", 0.6908, 0.6739, 0.8749], ["O", 0.7135, 0.1099, 0.6044], ["O", 0.2266, 0.4229, 0.9273], ["Hf", 0.8428, 0.4039, 0.7965], ["O", 0.6365, 0.0862, 0.4948], ["O", 0.8452, 0.2842, 0.6566], ["O", 0.3924, 0.9491, 0.5096], ["O", 0.7708, 0.3394, 0.9231], ["Hf", 0.056, 0.6358, 0.5421], ["O", 0.9747, 0.1198, 0.7197], ["O", 0.3678, 0.3845, 0.4931], ["O", 0.3324, 0.1757, 0.5276], ["O", 0.1277, 0.1799, 0.4877], ["O", 0.4785, 0.5884, 0.6339], ["O", 0.5793, 0.5175, 0.6971], ["O", 0.2994, 0.4083, 0.6818], ["Hf", 0.1597, 0.1604, 0.5488], ["O", 0.5621, 0.9431, 0.5596], ["O", 0.8553, 0.6283, 0.7217], ["O", 0.8528, 0.6267, 0.5261], ["Hf", 0.6833, 0.1014, 0.8294], ["O", 0.1365, 0.9013, 0.7145], ["Hf", 0.3002, 0.9415, 0.741], ["Hf", 0.7008, 0.7903, 0.825], ["Hf", 0.3266, 0.6678, 0.814], ["O", 0.5536, 0.4662, 0.889], ["O", 0.441, 0.3164, 0.9551], ["Hf", 0.7271, 0.4844, 0.5386], ["O", 0.2389, 0.0791, 0.7032], ["Hf", 0.8365, 0.7359, 0.5788], ["Hf", 0.413, 0.327, 0.551], ["O", 0.0201, 0.2441, 0.5786], ["Hf", 0.9049, 0.9333, 0.8983], ["O", 0.5512, 0.7881, 0.619], ["O", 0.2724, 0.6246, 0.664], ["O", 0.8073, 0.4048, 0.4907], ["Hf", 0.9359, 0.4051, 0.9157], ["Hf", 0.392, 0.3957, 0.9066], ["Hf", 0.7996, 0.9824, 0.6455], ["O", 0.804, 0.0586, 0.8745], ["Hf", 0.1719, 0.5215, 0.6985], ["Hf", 0.7133, 0.0053, 0.5451], ["O", 0.1247, 0.3605, 0.7291], ["O", 0.0932, 0.9077, 0.6343], ["O", 0.6804, 0.6374, 0.5826], ["O", 0.3422, 0.841, 0.6888], ["O", 0.0821, 0.6188, 0.4804], ["Hf", 0.1856, 0.7838, 0.6682], ["O", 0.2185, 0.1456, 0.8695], ["O", 0.9415, 0.7802, 0.9316], ["Hf", 0.3746, 0.1376, 0.8342], ["Hf", 0.5337, 0.6402, 0.902], ["O", 0.6389, 0.993, 0.6659], ["O", 0.8487, 0.3618, 0.7338], ["O", 0.3851, 0.4358, 0.5981], ["O", 0.2597, 0.0436, 0.7947], ["O", 0.9949, 0.4719, 0.7988], ["Hf", 0.5011, 0.894, 0.6699], ["O", 0.6404, 0.2075, 0.8813], ["O", 0.032, 0.4415, 0.6573], ["O", 0.8211, 0.1443, 0.5344], ["O", 0.2436, 0.7397, 0.8718], ["O", 0.2269, 0.5243, 0.8402], ["O", 0.4274, 0.2287, 0.6791], ["O", 0.5905, 0.3357, 0.6398], ["O", 0.1497, 0.6341, 0.9627], ["Hf", 0.9124, 0.5878, 0.6618], ["Hf", 0.7053, 0.3573, 0.6891], ["O", 0.1157, 0.2148, 0.6648], ["Hf", 0.3295, 0.6265, 0.5999], ["O", 0.5694, 0.4083, 0.5327], ["O", 0.0431, 0.3135, 0.8821], ["Hf", 0.0829, 0.0421, 0.6763], ["O", 0.9311, 0.082, 0.6365], ["O", 0.5986, 0.6184, 0.9642], ["O", 0.8247, 0.9919, 0.9494], ["Hf", 0.6856, 0.3747, 0.8689], ["O", 0.0195, 0.5639, 0.8932], ["O", 0.9927, 0.7921, 0.5621], ["O", 0.5884, 0.35, 0.7428], ["O", 0.787, 0.271, 0.8266], ["O", 0.3729, 0.5736, 0.9103], ["Hf", 0.5812, 0.5294, 0.7631], ["O", 0.8517, 0.8075, 0.8588], ["O", 0.8044, 0.8521, 0.7771], ["O", 0.6139, 0.7628, 0.6951], ["O", 0.9928, 0.999, 0.8004], ["O", 0.1433, 0.1521, 0.9732], ["Hf", 0.4552, 0.428, 0.6558], ["O", 0.4475, 0.0157, 0.6282], ["Hf", 0.4072, 0.041, 0.5619], ["O", 0.8051, 0.9064, 0.5911], ["O", 0.0657, 0.0078, 0.5334], ["O", 0.8335, 0.557, 0.9424], ["Hf", 0.7673, 0.7631, 0.7248], ["O", 0.5303, 0.1451, 0.8023], ["Hf", 0.8686, 0.6499, 0.8935], ["O", 0.46, 0.7293, 0.8522], ["O", 0.2412, 0.0297, 0.5804], ["O", 0.3559, 0.2377, 0.7591], ["Hf", 0.1382, 0.8846, 0.5706], ["O", 0.761, 0.5063, 0.6564], ["O", 0.948, 0.6082, 0.6], ["Hf", 0.0893, 0.4047, 0.5884], ["O", 0.8341, 0.4755, 0.8631], ["O", 0.2217, 0.3176, 0.5694], ["Hf", 0.853, 0.2216, 0.5921], ["O", 0.639, 0.9375, 0.8341], ["O", 0.1783, 0.5572, 0.5812], ["Hf", 0.1458, 0.4213, 0.7954], ["O", 0.0667, 0.66, 0.6837], ["O", 0.1127, 0.2501, 0.7995], ["O", 0.8543, 0.9107, 0.7006], ["Hf", 0.8806, 0.0024, 0.7564], ["O", 0.619, 0.6191, 0.5014], ["O", 0.6624, 0.6846, 0.7736], ["O", 0.0227, 0.4585, 0.5361], ["Hf", 0.5604, 0.1488, 0.6396], ["Hf", 0.7653, 0.1615, 0.9256], ["O", 0.3078, 0.801, 0.7787], ["O", 0.0095, 0.406, 0.9721], ["Hf", 0.1935, 0.5893, 0.9002], ["O", 0.4928, 0.1914, 0.5803], ["O", 0.0362, 0.0355, 0.8848], ["O", 0.684, 0.4647, 0.8068], ["O", 0.1864, 0.7604, 0.5298], ["Hf", 0.5665, 0.7612, 0.5565], ["Hf", 0.9806, 0.2876, 0.6953], ["O", 0.4397, 0.5626, 0.7878], ["O", 0.2513, 0.7809, 0.6078], ["Hf", 0.6352, 0.6403, 0.6488]]}, "definitions": "The barrier for holes is the channel's valence edge less the insulator's, and that for electrons is the insulator's conduction edge less the channel's. By our own rule, the glass's valence edge passes over one filled level for every 20 anions, which in oxides usually puts it 0.2 to 0.7 eV under the highest, and with nitrogen can put it further. Its conduction edge passes over up to as many empty levels that are spread over fewer than ten atoms.", "run_times": ["r²SCAN and HSE06 on the channel's crystal in our DFT code (8 atoms): 28 s on 16 vCPUs (AMD EPYC).", "melt, quench and vibrations of the glass with PET-MAD, 6 runs (99 atoms): 858 to 1,550 s each on 4 vCPUs (AMD EPYC, Intel Xeon).", "r²SCAN relaxation of the glass in our DFT code, 6 runs (99 atoms): 121 to 575 s each on 16 vCPUs (AMD EPYC, Intel Xeon).", "levels of the glass in our DFT code, once with HSE06 and twice with dielectric-dependent PBE0, 6 runs (99 atoms): 457 to 883 s each on 16 vCPUs (AMD EPYC, Intel Xeon).", "melt and quench of the insulator on the channel with PET-MAD, 4 runs (238 atoms): 680 to 1,491 s each on 16 vCPUs (AMD EPYC, Intel Xeon).", "r²SCAN dynamics of the stack in our DFT code, 156 runs (238 atoms): 1,011 to 8,502 s each on 16 vCPUs (AMD EPYC, Intel Xeon).", "r²SCAN relaxation of the stack in our DFT code, 8 runs (238 atoms): 224 to 556 s each on 16 vCPUs (AMD EPYC, Intel Xeon)."]}